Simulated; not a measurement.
{"material": "Pmmn CuTe(001) on P6₃/mmc CuS(0001)", "family": "joints between two conductors", "design": {"substrate": "CuS", "film": "CuTe", "fit": 1}, "method": "One abrupt interface between two stoichiometric slabs in vacuum, at 0 K, with the film strained to the substrate. Indices are on the axes of each space group's standard setting. Each crystal was relaxed beforehand in r²SCAN+rVV10 in VASP. The learned potential PET-MAD ranked its faces and endings, and with D3 chose the arrangement, and but for magnetic metals and some other magnets set the film's thinning and inner displacements and each slab's far face, which DFT holds as they are. r²SCAN+rVV10 in our DFT code (PAW, 480 eV, dipole correction) relaxed up to 6 Å on each side of the interface, and the same atoms of each slab alone, for up to three pairs of endings. The values are those of the pair whose joined cell has the lowest energy in that DFT, once their unlike far faces are allowed for. The joined cells have the same atoms, and what one far face costs more than another is taken from single points of the same method, on slabs as wide as one repeat of the ending, which have those far faces, as the potential relaxed them, under the same top.", "check_against_measurements": {"summary": "The works were compared with published values for 30 pairs. The 6 pairs of solid elements, whose values rest on estimated surface energies, were 0.27 J/m² off (root mean square), but the 24 of a metal on a carbide, nitride or boride, mostly measured as liquid drops and then raised by 28% (the median by which the solid metals' calculated surface energies exceed their liquids' measured surface tensions), were 1.3 J/m² too high on average, and their differences hardly beat predicting none (1.15 against 1.26 J/m²). The work functions of 41 faces, nearly all of elements, were 0.31 eV off, and 0.11 eV too low on average. Works between other compounds, and the distance, are unchecked. About a fifth of the library was added after this comparison: most of its magnets, ordered alloys and semimetals, every crystal of over 24 atoms, and those with Pr, Nd or a noble gas.", "properties": {"work of separation": {"bar": "missed, with an error in a change of 1.18 J/m², against a bar of 0.45 and 1.44 for predicting no change", "least_change_taken_as_resolved": "1.45 J/m²"}, "contact potential": {"bar": "missed, with an error in a change of 0.41 eV, against a bar of 0.30 and 0.82 for predicting no change", "least_change_taken_as_resolved": "0.45 eV"}}}, "warnings": ["Nothing tests how far the two crystals would react in time, or whether this interface could be grown. Other faces, endings or oxygen contents can give very different values."], "caution": "Some of these results are doubtful; see the notes after them.", "substrate": {"formula": "CuS", "space_group": "P6_3/mmc", "lattice_lengths_A": [3.755, 3.755, 16.253], "face": "(0001)", "cells_in_the_ending": 1, "outer_planes_before_relaxing": "CuS, Cu at 2.3 Å", "on_the_relaxed_bare_face": "each element's outermost atom lies at a depth of 0.0 Å for S and 0.0 Å for Cu", "bare_work_function_eV": 5.64}, "film": {"formula": "CuTe", "space_group": "Pmmn", "lattice_lengths_A": [3.195, 3.984, 7.101], "face": "(001)", "cells_in_the_ending": 1, "outer_planes_before_relaxing": "Te, Cu at 1.7 Å, Cu at 2.2 Å", "on_the_relaxed_bare_face": "each element's outermost atom lies at a depth of 0.0 Å for Te and 1.7 Å for Cu", "note": "The lattice lengths are the unstrained crystal's, and the bare levels the strained film's.", "bare_work_function_eV": 4.48}, "fit": "10 cells of CuTe(001) on 10 of CuS(0001), with [1-10] along [5-4-10], in 122.1 Å² and 200 atoms; the film is strained by +0.1% and −4.1% in the plane and +1.9% along its normal", "values": {"work_of_separation_J_per_m2": 0.39, "shortest_distance_across_A": 3.19, "contact_potential_eV": -1.15}, "standard_errors": {}, "definitions": {"work_of_separation_J_per_m2": "The energy to part the interface into two relaxed slabs, with the film still strained.", "shortest_distance_across_A": "The shortest distance between an atom of the substrate and one of the film.", "contact_potential_eV": "The film's work function less the substrate's, on the bare faces that join."}, "search": ["the learned potential PET-MAD, with D3's dispersion, relaxed 32 placings of 2 pairs of endings, and has a work of separation of 0.46 J/m² for this one", "CuS ends, before relaxing and in one cell of its face, in CuS, Cu at 2.3 Å", "CuTe ends, before relaxing and in one cell of its face, in Te, Cu at 1.7 Å, Cu at 2.2 Å"], "other_endings": ["in the same DFT with CuS ending in Cu, S at 0.7 Å, S at 2.8 Å, which ranks 0.34 J/m² behind: contact potential +0.73 eV and work of separation 0.63 J/m², with a bare work function of 3.76 eV for CuS and Te–Cu nearest across (its joined cell's furthest atom, of Cu, moved 0.36 Å)"], "bonding": "shortest distance across 3.19 Å (Te–Cu, the film's atom first); contacts within 1.17 times their covalent radii and 0.7 Å of both atoms' shortest: none", "structure": {"cell_A": [[-1.877, 9.756, 0.0], [-11.265, -6.504, 0.0], [0.0, 0.0, 40.96]], "symbols": "Cu S S Cu Cu S Cu S S Cu Cu S Cu S S Cu Cu S Cu S S Cu Cu S Cu S S Cu Cu S Cu S S Cu Cu S Cu S S Cu Cu S Cu S S Cu Cu S Cu S S Cu Cu S Cu S S Cu Cu S Cu S S Cu Cu S Cu S S Cu Cu S Cu S S Cu Cu S Cu S S Cu Cu S Cu S S Cu Cu S Cu S S Cu Cu S Cu S S Cu Cu S Cu S S Cu Cu S Cu S S Cu Cu S Cu S S Cu Cu S Te Cu Cu Te Te Cu Cu Te Te Cu Cu Te Te Cu Cu Te Te Cu Cu Te Te Cu Cu Te Te Cu Cu Te Te Cu Cu Te Te Cu Cu Te Te Cu Cu Te Te Cu Cu Te Te Cu Cu Te Te Cu Cu Te Te Cu Cu Te Te Cu Cu Te Te Cu Cu Te Te Cu Cu Te Te Cu Cu Te Te Cu Cu Te Te Cu Cu Te", "substrate_atoms": 120, "positions_from_the_learned_potential_A": [[-9.41, -1.1, 6.62], [-9.41, -3.27, 6.81], [-9.41, -3.25, 9.0], [-7.53, -2.17, 9.69], [-9.39, -1.08, 12.0], [-7.51, -2.17, 12.0], [-7.51, -2.17, 14.32], [-9.39, -3.25, 15.01], [-9.39, -3.26, 17.11], [-9.39, -1.09, 17.83], [-7.49, -2.25, 20.18], [-9.35, -1.12, 20.09], [-11.29, 2.16, 6.62], [-11.29, -0.01, 6.81], [-11.29, 0.0, 9.0], [-9.41, 1.08, 9.69], [-11.26, 2.17, 12.0], [-9.39, 1.08, 12.0], [-9.39, 1.08, 14.32], [-11.26, -0.0, 15.01], [-11.27, -0.0, 17.12], [-11.27, 2.16, 17.86], [-9.35, 1.04, 20.43], [-11.25, 2.09, 20.12], [-5.66, -1.1, 6.62], [-5.66, -3.27, 6.81], [-5.66, -3.25, 9.0], [-3.78, -2.17, 9.69], [-5.63, -1.08, 12.0], [-3.76, -2.17, 12.0], [-3.76, -2.17, 14.32], [-5.63, -3.25, 15.01], [-5.64, -3.25, 17.11], [-5.64, -1.08, 17.81], [-3.76, -2.14, 20.17], [-5.66, -1.08, 20.07], [-7.54, 2.16, 6.62], [-7.53, -0.01, 6.81], [-7.53, 0.0, 9.0], [-5.66, 1.08, 9.69], [-7.51, 2.17, 12.0], [-5.63, 1.08, 12.0], [-5.63, 1.08, 14.32], [-7.51, 0.0, 15.01], [-7.52, 0.0, 17.11], [-7.52, 2.17, 17.81], [-5.61, 1.1, 20.18], [-7.5, 2.14, 20.06], [-7.54, -4.35, 6.62], [-9.41, 3.24, 6.81], [-9.41, 3.25, 9.0], [-7.53, 4.34, 9.69], [-9.39, 5.42, 12.0], [-7.51, 4.34, 12.0], [-7.51, 4.34, 14.32], [-9.39, 3.25, 15.01], [-9.4, 3.24, 17.11], [-9.39, 5.41, 17.82], [-7.51, 4.3, 20.32], [-9.42, 5.33, 20.08], [-3.78, 2.16, 6.62], [-3.78, -0.01, 6.81], [-3.78, 0.0, 9.0], [-1.9, 1.08, 9.69], [-3.76, 2.17, 12.0], [-1.88, 1.08, 12.0], [-1.88, 1.08, 14.32], [-3.76, 0.0, 15.01], [-3.76, 0.01, 17.11], [-3.76, 2.18, 17.85], [-1.88, 1.14, 20.23], [-3.76, 2.24, 20.12], [-5.66, 5.41, 6.62], [-5.66, 3.24, 6.81], [-5.66, 3.25, 9.0], [-3.78, 4.34, 9.69], [-5.63, 5.42, 12.0], [-3.76, 4.34, 12.0], [-3.76, 4.34, 14.32], [-5.63, 3.25, 15.01], [-5.64, 3.26, 17.11], [-5.64, 5.43, 17.83], [-3.77, 4.41, 20.27], [-5.68, 5.44, 20.09], [-11.29, -4.35, 6.62], [-0.02, -0.01, 6.81], [-0.02, 0.0, 9.0], [-9.41, -5.42, 9.69], [-11.26, -4.34, 12.0], [-9.39, -5.42, 12.0], [-9.39, -5.42, 14.32], [0.0, 0.0, 15.01], [-13.14, 3.25, 17.12], [-11.27, -4.34, 17.85], [-11.3, 4.25, 20.41], [-11.24, -4.32, 20.12], [-1.9, 5.41, 6.62], [-1.9, 3.24, 6.81], [-1.9, 3.25, 9.0], [-11.29, -2.17, 9.69], [-1.88, 5.42, 12.0], [-11.26, -2.17, 12.0], [-11.26, -2.17, 14.32], [-1.88, 3.25, 15.01], [-1.88, 3.26, 17.12], [-1.88, 5.42, 17.88], [-11.25, -2.15, 20.38], [-1.86, 5.45, 20.15], [-1.9, -1.1, 6.62], [-3.78, 6.49, 6.81], [-3.78, 6.5, 9.0], [-1.9, 7.59, 9.69], [-3.76, 8.67, 12.0], [-1.88, 7.59, 12.0], [-1.88, 7.59, 14.32], [-3.76, 6.5, 15.01], [-3.75, 6.51, 17.12], [-1.88, -1.08, 17.84], [-1.91, 7.61, 20.44], [-1.9, -1.03, 20.1], [-1.99, 5.5, 34.34], [-3.48, 6.8, 32.69], [-12.2, 0.14, 32.08], [-2.46, 7.94, 30.43], [-1.96, 5.5, 27.32], [-3.47, 6.77, 25.66], [-12.19, 0.14, 25.06], [-2.39, 7.93, 23.38], [-3.12, -1.66, 34.34], [-4.61, -0.35, 32.69], [-2.07, -0.51, 32.08], [-3.58, 0.78, 30.43], [-3.08, -1.66, 27.32], [-4.58, -0.35, 25.68], [-2.06, -0.56, 25.04], [-3.56, 0.75, 23.39], [-1.05, 0.62, 34.34], [-2.54, 1.93, 32.69], [-11.27, -4.74, 32.08], [-1.52, 3.06, 30.43], [-1.03, 0.62, 27.3], [-2.55, 1.88, 25.65], [-11.27, -4.73, 25.05], [-1.53, 3.04, 23.39], [-4.05, 3.22, 34.34], [-5.55, 4.53, 32.69], [-3.0, 4.37, 32.08], [-4.52, 5.66, 30.43], [-4.03, 3.21, 27.31], [-5.54, 4.51, 25.65], [-3.0, 4.34, 25.07], [-4.47, 5.66, 23.41], [-7.06, 5.82, 34.34], [-6.67, -2.63, 32.69], [-6.01, 6.97, 32.08], [-5.65, -1.49, 30.43], [-7.03, 5.81, 27.32], [-6.65, -2.61, 25.7], [-5.98, 6.96, 25.08], [-5.61, -1.51, 23.44], [-6.12, 0.94, 34.34], [-7.61, 2.25, 32.69], [-5.07, 2.09, 32.08], [-6.59, 3.38, 30.43], [-6.11, 0.96, 27.31], [-7.59, 2.27, 25.64], [-5.08, 2.07, 25.02], [-6.59, 3.4, 23.38], [-9.12, 3.54, 34.34], [-8.74, -4.9, 32.69], [-8.07, 4.7, 32.08], [-7.71, -3.77, 30.43], [-9.11, 3.54, 27.3], [-8.73, -4.89, 25.66], [-8.07, 4.71, 25.05], [-7.7, -3.72, 23.44], [-8.18, -1.33, 34.34], [-9.68, -0.03, 32.69], [-7.14, -0.18, 32.08], [-8.65, 1.11, 30.43], [-8.18, -1.3, 27.32], [-9.65, 0.01, 25.65], [-7.12, -0.17, 25.05], [-8.66, 1.1, 23.37], [-11.19, 1.27, 34.34], [-12.68, 2.58, 32.69], [-10.14, 2.42, 32.08], [-11.66, 3.71, 30.43], [-11.17, 1.28, 27.3], [-12.67, 2.58, 25.65], [-10.13, 2.44, 25.02], [-11.64, 3.76, 23.38], [-10.25, -3.61, 34.34], [-11.74, -2.3, 32.69], [-9.2, -2.46, 32.08], [-10.72, -1.17, 30.43], [-10.24, -3.61, 27.32], [-11.73, -2.3, 25.66], [-9.2, -2.43, 25.09], [-10.73, -1.2, 23.4]], "relaxed_positions_A": [[-9.41, -1.1, 6.62], [-9.41, -3.27, 6.81], [-9.41, -3.25, 9.0], [-7.53, -2.17, 9.69], [-9.39, -1.08, 12.0], [-7.51, -2.17, 12.0], [-7.51, -2.17, 14.32], [-9.39, -3.25, 15.01], [-9.39, -3.26, 17.1], [-9.39, -1.09, 17.85], [-7.49, -2.19, 20.16], [-9.36, -1.09, 20.11], [-11.29, 2.16, 6.62], [-11.29, -0.01, 6.81], [-11.29, 0.0, 9.0], [-9.41, 1.08, 9.69], [-11.26, 2.17, 12.0], [-9.39, 1.08, 12.0], [-9.39, 1.08, 14.32], [-11.26, 0.0, 15.01], [-11.27, -0.01, 17.11], [-11.27, 2.16, 17.85], [-9.38, 1.08, 20.32], [-11.27, 2.13, 20.11], [-5.66, -1.1, 6.62], [-5.66, -3.27, 6.81], [-5.66, -3.25, 9.0], [-3.78, -2.17, 9.69], [-5.63, -1.08, 12.0], [-3.76, -2.17, 12.0], [-3.76, -2.17, 14.32], [-5.63, -3.25, 15.01], [-5.64, -3.26, 17.1], [-5.64, -1.09, 17.83], [-3.76, -2.16, 20.18], [-5.64, -1.06, 20.08], [-7.54, 2.16, 6.62], [-7.53, -0.01, 6.81], [-7.53, 0.0, 9.0], [-5.66, 1.08, 9.69], [-7.51, 2.17, 12.0], [-5.63, 1.08, 12.0], [-5.63, 1.08, 14.32], [-7.51, 0.0, 15.01], [-7.51, -0.01, 17.1], [-7.51, 2.16, 17.82], [-5.62, 1.11, 20.17], [-7.51, 2.16, 20.08], [-7.54, -4.35, 6.62], [-9.41, 3.24, 6.81], [-9.41, 3.25, 9.0], [-7.53, 4.34, 9.69], [-9.39, 5.42, 12.0], [-7.51, 4.34, 12.0], [-7.51, 4.34, 14.32], [-9.39, 3.25, 15.01], [-9.39, 3.24, 17.1], [-9.39, 5.41, 17.82], [-7.54, 4.32, 20.24], [-9.41, 5.4, 20.07], [-3.78, 2.16, 6.62], [-3.78, -0.01, 6.81], [-3.78, 0.0, 9.0], [-1.9, 1.08, 9.69], [-3.76, 2.17, 12.0], [-1.88, 1.08, 12.0], [-1.88, 1.08, 14.32], [-3.76, 0.0, 15.01], [-3.76, -0.0, 17.1], [-3.76, 2.17, 17.86], [-1.88, 1.11, 20.17], [-3.75, 2.22, 20.13], [-5.66, 5.41, 6.62], [-5.66, 3.24, 6.81], [-5.66, 3.25, 9.0], [-3.78, 4.34, 9.69], [-5.63, 5.42, 12.0], [-3.76, 4.34, 12.0], [-3.76, 4.34, 14.32], [-5.63, 3.25, 15.01], [-5.63, 3.24, 17.1], [-5.64, 5.42, 17.84], [-3.77, 4.38, 20.21], [-5.68, 5.43, 20.1], [-11.29, -4.35, 6.62], [-0.02, -0.01, 6.81], [-0.02, 0.0, 9.0], [-9.41, -5.42, 9.69], [-11.26, -4.34, 12.0], [-9.39, -5.42, 12.0], [-9.39, -5.42, 14.32], [0.0, 0.0, 15.01], [-13.14, 3.24, 17.11], [-11.27, -4.34, 17.87], [-11.27, 4.3, 20.32], [-11.25, -4.33, 20.14], [-1.9, 5.41, 6.62], [-1.9, 3.24, 6.81], [-1.9, 3.25, 9.0], [-11.29, -2.17, 9.69], [-1.88, 5.42, 12.0], [-11.26, -2.17, 12.0], [-11.26, -2.17, 14.32], [-1.88, 3.25, 15.01], [-1.88, 3.25, 17.11], [-1.89, 5.42, 17.88], [-11.25, -2.15, 20.19], [-1.87, 5.43, 20.16], [-1.9, -1.1, 6.62], [-3.78, 6.49, 6.81], [-3.78, 6.5, 9.0], [-1.9, 7.59, 9.69], [-3.76, 8.67, 12.0], [-1.88, 7.59, 12.0], [-1.88, 7.59, 14.32], [-3.76, 6.5, 15.01], [-3.76, 6.5, 17.11], [-1.89, -1.08, 17.86], [-1.9, 7.59, 20.36], [-1.9, -1.06, 20.13], [-1.97, 5.5, 34.62], [-3.46, 6.81, 32.96], [-12.19, 0.15, 32.35], [-2.44, 7.94, 30.7], [-1.96, 5.5, 27.43], [-3.47, 6.79, 25.77], [-12.19, 0.15, 25.18], [-2.4, 7.93, 23.5], [-3.1, -1.65, 34.62], [-4.59, -0.34, 32.96], [-2.05, -0.5, 32.35], [-3.56, 0.79, 30.7], [-3.08, -1.66, 27.43], [-4.58, -0.35, 25.78], [-2.06, -0.54, 25.15], [-3.56, 0.75, 23.49], [-1.03, 0.63, 34.62], [-2.52, 1.93, 32.96], [-11.25, -4.73, 32.35], [-1.5, 3.07, 30.7], [-1.03, 0.63, 27.41], [-2.55, 1.9, 25.75], [-11.28, -4.74, 25.14], [-1.53, 3.07, 23.49], [-4.03, 3.23, 34.62], [-5.53, 4.53, 32.96], [-2.99, 4.38, 32.35], [-4.5, 5.67, 30.7], [-4.03, 3.22, 27.42], [-5.55, 4.5, 25.76], [-3.02, 4.35, 25.17], [-4.48, 5.67, 23.51], [-7.04, 5.83, 34.62], [-6.65, -2.62, 32.96], [-5.99, 6.98, 32.35], [-5.63, -1.49, 30.7], [-7.03, 5.82, 27.43], [-6.66, -2.62, 25.79], [-5.99, 6.96, 25.19], [-5.62, -1.51, 23.54], [-6.1, 0.95, 34.62], [-7.59, 2.26, 32.96], [-5.05, 2.1, 32.35], [-6.57, 3.39, 30.7], [-6.1, 0.95, 27.42], [-7.6, 2.26, 25.76], [-5.07, 2.07, 25.13], [-6.57, 3.4, 23.48], [-9.1, 3.55, 34.62], [-8.72, -4.9, 32.96], [-8.05, 4.7, 32.35], [-7.69, -3.76, 30.7], [-9.11, 3.56, 27.42], [-8.74, -4.89, 25.77], [-8.08, 4.69, 25.15], [-7.71, -3.73, 23.53], [-8.17, -1.33, 34.62], [-9.66, -0.02, 32.96], [-7.12, -0.18, 32.35], [-8.63, 1.11, 30.7], [-8.17, -1.31, 27.43], [-9.65, 0.01, 25.76], [-7.12, -0.18, 25.16], [-8.63, 1.11, 23.49], [-11.17, 1.28, 34.62], [-12.66, 2.58, 32.96], [-10.12, 2.43, 32.35], [-11.64, 3.72, 30.7], [-11.17, 1.29, 27.42], [-12.66, 2.59, 25.76], [-10.13, 2.43, 25.13], [-11.65, 3.74, 23.49], [-10.23, -3.6, 34.62], [-11.72, -2.3, 32.96], [-9.18, -2.45, 32.35], [-10.7, -1.16, 30.7], [-10.25, -3.6, 27.42], [-11.75, -2.3, 25.75], [-9.21, -2.44, 25.19], [-10.72, -1.17, 23.52]], "largest_force_eV_per_A": 0.04}, "notes_on_the_results": {"warnings": ["The comparison with measurements ranked the pairs of endings by their works of separation less the learned potential's costs of cutting their faces, and wasn't repeated with this ranking."]}, "run_times": ["structure search with the learned potential PET-MAD and D3 (200 atoms): 263 s on 16 vCPUs (AMD EPYC).", "r²SCAN+rVV10 relaxation of a slab in our DFT code, 5 runs (80 to 200 atoms): 84 to 772 s each on 16 vCPUs (AMD EPYC).", "r²SCAN+rVV10 single point of a slab in our DFT code, 2 runs (200 atoms): 422 to 587 s each on 60 vCPUs (Intel Xeon).", "r²SCAN+rVV10 single point of a slab in our DFT code, 3 runs (80 to 120 atoms): 238 to 258 s each on 16 vCPUs (AMD EPYC, Intel Xeon).", "r²SCAN+rVV10 single points of two or three slabs that differ in their far faces, for the ranking, in our DFT code (12 to 24 atoms): 168 s on 16 vCPUs (Intel Xeon)."]}